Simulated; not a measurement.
{"formula": "La2YCoIn", "space_group": "P4/mmm", "property": "orbital make-up of the electronic states", "method": {"name": "r²SCAN, with Löwdin's projections of the states", "program": "our DFT code", "known_error": "In our tests on 61 crystals, our DFT code and VASP agreed within 0.05 eV on a centre and 1 point on a share nine times in ten, but another choice of orbitals often changes a share by 10 to 60% of itself, and typically moves a centre by 0.1 eV, or by 0.3 for an early metal's d and 0.7 for a metal's p."}, "notes": ["Our DFT code projects the states on free atoms' orbitals, made orthogonal by Löwdin's method, and our own script averages over energy, so counts and shares are approximate.", "A shell's centre is the mean energy of the middle 80% of its filled states, over all its element's atoms, and its marks are the means around their 10% and 90% points. Its count includes its share of the bonds, so a formally empty shell has one too.", "Energies are from the Fermi level, and states are counted down to −12 eV, or −17 for La 5d, Y 4d, In 5s and In 5p. A shell may have gaps between its marks, so its centre is a mean and needn't be a level. Weight in a distant band can pull a mark far out, and the centre too.", "Densities of states are of both spins, and are converged to about 5%, except beside narrow peaks and in dips. Those at the Fermi level are averaged over about 0.1 eV, so beside a steep edge they take in its tail.", "The rest of the states lies in shells that aren't named, such as most elements' outer s, or in no orbital, as between the atoms. Most metals' empty p shells aren't projected on, so their neighbours' counts and shares take in part of that weight.", "The d shells of La and Y are wide enough to take in part of the neighbours' states, so their weight in the filled states and at the Fermi level can be too high.", "The f shell of La is empty in the free atom, so its count is mixed in from other states, and its weight in the filled states and at the Fermi level depends much on the projection.", "These states are calculated without spin–orbit coupling, which would split In 5p.", "The remaining notes are on the crystal's structure and ground state.", "r²SCAN puts the magnetic metals Cr, Fe and Co too low in energy beside many of their compounds, so one that has been made can seem unstable, most of all where that element is among its competing phases."], "structure": {"cell": {"a": 5.104, "c": 5.518}, "sites": [["La", "2e", 0, 0.5, 0.5], ["Y", "1a", 0, 0, 0], ["Co", "1b", 0, 0, 0.5], ["In", "1c", 0.5, 0.5, 0]], "relaxed_in": "r²SCAN", "starting_structure": "a calculated one from the Alexandria database"}, "values": {"filled_shells": {"La 5d": {"electrons_per_atom": 2.3, "centre_eV": -1.76, "lower_mark_eV": -3.7, "upper_mark_eV": -0.3}, "La 4f": {"electrons_per_atom": 0.2, "centre_eV": -1.31, "lower_mark_eV": -2.5, "upper_mark_eV": -0.2}, "Y 4d": {"electrons_per_atom": 1.8, "centre_eV": -1.42, "lower_mark_eV": -3.8, "upper_mark_eV": -0.2}, "Co 3d": {"electrons_per_atom": 7.9, "centre_eV": -2.15, "lower_mark_eV": -2.7, "upper_mark_eV": -1.2}, "In 5s": {"electrons_per_atom": 1.3, "centre_eV": -4.94, "lower_mark_eV": -5.4, "upper_mark_eV": -3.9}, "In 5p": {"electrons_per_atom": 2.5, "centre_eV": -0.91, "lower_mark_eV": -2.3, "upper_mark_eV": -0.2}}, "states_at_the_fermi_level_per_eV_per_atom": 0.87, "mean_states_per_eV_per_atom_in_ranges_from_the_fermi_level": {"−1.5 to 0 eV": 0.97, "−0.3 to 0 eV": 1.09, "0 to 0.3 eV": 0.71, "0 to 1.5 eV": 0.78}, "shares_at_the_fermi_level_percent": {"La 5d": 37, "In 5p": 24, "Y 4d": 19, "Co 3d": 7, "La 4f": 6, "the rest": 8}, "states_at_the_fermi_level_per_eV_per_atom_of_its_element": {"La 5d": 0.8, "La 4f": 0.12, "Y 4d": 0.82, "Co 3d": 0.3, "In 5s": 0.013, "In 5p": 1.03}}, "ground_state": {"method": "r²SCAN", "program": "our DFT code", "energy_above_hull_meV_per_atom": 81, "magnetic_order": "none"}, "notes_on_the_results": {"notes": ["Within 1.5 eV of the Fermi level the density of states, per eV and atom and averaged over about 0.1 eV, is highest (1.42) at the upper end of that range. Within 1.5 eV of the Fermi level it is lowest (0.55) at +0.35 eV."]}, "run_times": {"this_property": ["Our DFT code, r²SCAN single point with density of states (5 atoms, 7×7×7 k-mesh, 2,028-point k-mesh for the density of states): 30 s on 4 vCPUs (AMD EPYC)."]}}